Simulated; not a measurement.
{"series": "CH3CHCHC* → CH2CHCHC* + H*, on the clean faces of conductors", "what_changes": "the face", "about": "These values are gathered from the members' own records, and the series may have further members that aren't given here. A pair of members is compared in the methods that have both. The methods disagree on it if two put it in opposite orders, each by more than any stated margin, and it's otherwise too close to tell if one is within that margin. Signs are counted likewise. A percentage is null where the mean size is within the margin. Agreement between methods doesn't show that they're right.", "quantities": [{"quantity": "the reaction's energy, in eV", "methods_and_checks": ["Plane-wave PAW DFT. rev-vdW-DF2 made the structures and vibrations, from starts that learned potentials proposed, and r²SCAN+rVV10, optB88-vdW and RPBE are single points on those structures. optB88-vdW is close kin to rev-vdW-DF2, so their agreement shows little, and RPBE has no dispersion, so it binds large fragments too weakly. A star marks what is adsorbed. Each fragment is alone in its cell on a clean face, where a film that grows is crowded and rough. Energies are electronic, with no zero-point energy unless they say so. Against 9 binding energies of H, O and small molecules on Ru, Rh and Ir, derived from measurements, the mean absolute error was 0.33 eV (29% of the mean size) in rev-vdW-DF2, 0.49 (43%) in r²SCAN+rVV10, 0.33 (29%) in optB88-vdW and 0.29 (25%) in RPBE. In rev-vdW-DF2, all of them were too strong. RPBE's error is mostly that of NH₃ and two alkanes, which it binds too weakly or not at all. In rev-vdW-DF2, 7 differences between them of over 0.2 eV (0.61 on average) were 25% off, and 100% had the right sign. So rev-vdW-DF2 missed our pass mark (0.2 eV and 25%, with differences under 50% off and 85% right in sign). Trends between faces are barely tested. No measured case had a halogen, a precursor or a large ligand, or was on Mo or a compound."], "members": [{"member": "Al₃Sc(111)", "rev-vdW-DF2": -0.15, "r²SCAN+rVV10": -0.22, "optB88-vdW": -0.13, "RPBE": 0.14}, {"member": "Al₃Ti(110)", "rev-vdW-DF2": 0.3, "r²SCAN+rVV10": 0.31, "optB88-vdW": 0.31, "RPBE": 0.5}, {"member": "C49-TiSi₂(021)", "rev-vdW-DF2": 0.04, "r²SCAN+rVV10": -0.08, "optB88-vdW": 0.09, "RPBE": 0.24}, {"member": "C54-TiSi₂(111)", "note": "CH2CHCHC* moves an atom of the slab by 0.85 Å, so it doesn't simply lie on the face as that was cut.", "rev-vdW-DF2": 0.13, "r²SCAN+rVV10": 0.15, "optB88-vdW": 0.12, "RPBE": 0.25}, {"member": "C54-TiSi₂(131)", "rev-vdW-DF2": 0.18, "r²SCAN+rVV10": 0.2, "optB88-vdW": 0.15, "RPBE": 0.2}, {"member": "Co(0001)", "rev-vdW-DF2": -0.28, "r²SCAN+rVV10": -0.16, "optB88-vdW": -0.22, "RPBE": -0.06}, {"member": "CoSi(100)", "rev-vdW-DF2": 0.33, "r²SCAN+rVV10": 0.3, "optB88-vdW": 0.39, "RPBE": 0.56}, {"member": "CoSi₂(111)", "rev-vdW-DF2": 0.33, "r²SCAN+rVV10": 0.19, "optB88-vdW": 0.37, "RPBE": 0.36}, {"member": "CsCl-type RuSi(110)", "rev-vdW-DF2": 0.52, "r²SCAN+rVV10": 0.56, "optB88-vdW": 0.45, "RPBE": 0.66}, {"member": "HfSi(210)", "rev-vdW-DF2": 0.27, "r²SCAN+rVV10": 0.32, "optB88-vdW": 0.31, "RPBE": 0.55}, {"member": "Ir(100)", "rev-vdW-DF2": -0.27, "r²SCAN+rVV10": -0.33, "optB88-vdW": -0.15, "RPBE": -0.03}, {"member": "Ir(111)", "rev-vdW-DF2": -0.19, "r²SCAN+rVV10": -0.3, "optB88-vdW": -0.13, "RPBE": -0.03}, {"member": "Ir(211)", "rev-vdW-DF2": -0.61, "r²SCAN+rVV10": -0.79, "optB88-vdW": -0.53, "RPBE": -0.41}, {"member": "IrAl(110)", "rev-vdW-DF2": -0.35, "r²SCAN+rVV10": -0.46, "optB88-vdW": -0.24, "RPBE": -0.25}, {"member": "Mo(110)", "rev-vdW-DF2": -0.6, "r²SCAN+rVV10": -0.71, "optB88-vdW": -0.52, "RPBE": -0.46}, {"member": "Mo₃Si(110)", "rev-vdW-DF2": 0.5, "r²SCAN+rVV10": 0.5, "optB88-vdW": 0.56, "RPBE": 0.66}, {"member": "NbSi₂(10-12)", "rev-vdW-DF2": 0.17, "r²SCAN+rVV10": 0.24, "optB88-vdW": 0.21, "RPBE": 0.43}, {"member": "Ni(111)", "rev-vdW-DF2": -0.34, "r²SCAN+rVV10": -0.47, "optB88-vdW": -0.24, "RPBE": -0.06}, {"member": "NiAl(110)", "rev-vdW-DF2": 0.37, "r²SCAN+rVV10": 0.39, "optB88-vdW": 0.37, "RPBE": 0.29}, {"member": "NiSi(010)", "rev-vdW-DF2": 0.03, "r²SCAN+rVV10": -0.09, "optB88-vdW": 0.02, "RPBE": 0.15}, {"member": "Ni₂Al₃(10-11)", "rev-vdW-DF2": -0.33, "r²SCAN+rVV10": -0.34, "optB88-vdW": -0.4, "RPBE": -0.13}, {"member": "Pt(111)", "rev-vdW-DF2": -0.05, "r²SCAN+rVV10": -0.21, "optB88-vdW": 0.06, "RPBE": 0.19}, {"member": "Rh(100)", "rev-vdW-DF2": -0.19, "r²SCAN+rVV10": -0.3, "optB88-vdW": -0.07, "RPBE": 0.16}, {"member": "Rh(111)", "rev-vdW-DF2": -0.33, "r²SCAN+rVV10": -0.44, "optB88-vdW": -0.25, "RPBE": -0.14}, {"member": "Rh(211)", "rev-vdW-DF2": -0.4, "r²SCAN+rVV10": -0.45, "optB88-vdW": -0.38, "RPBE": -0.16}, {"member": "RhAl(110)", "rev-vdW-DF2": 0.03, "r²SCAN+rVV10": -0.05, "optB88-vdW": 0.16, "RPBE": 0.21}, {"member": "Ru(0001)", "rev-vdW-DF2": -0.43, "r²SCAN+rVV10": -0.46, "optB88-vdW": -0.36, "RPBE": -0.26}, {"member": "Ru(10-11)", "rev-vdW-DF2": -0.6, "r²SCAN+rVV10": -0.73, "optB88-vdW": -0.43, "RPBE": -0.23}, {"member": "RuAl(100)", "rev-vdW-DF2": 0.32, "r²SCAN+rVV10": 0.56, "optB88-vdW": 0.24, "RPBE": 0.34}, {"member": "RuAl(110)", "rev-vdW-DF2": -0.11, "r²SCAN+rVV10": -0.18, "optB88-vdW": -0.01, "RPBE": 0.1}, {"member": "TiN(100)", "rev-vdW-DF2": 0.66, "r²SCAN+rVV10": 0.62, "optB88-vdW": 0.6, "RPBE": 0.74}, {"member": "TiSi(210)", "rev-vdW-DF2": 0.39, "r²SCAN+rVV10": 0.46, "optB88-vdW": 0.43, "RPBE": 0.69}, {"member": "W(110)", "rev-vdW-DF2": -0.67, "r²SCAN+rVV10": -0.86, "optB88-vdW": -0.55, "RPBE": -0.56}, {"member": "ZrSi₂(021)", "rev-vdW-DF2": -0.15, "r²SCAN+rVV10": -0.33, "optB88-vdW": -0.11, "RPBE": -0.14}, {"member": "hexagonal MoSi₂(10-11)", "rev-vdW-DF2": 0.04, "r²SCAN+rVV10": -0.04, "optB88-vdW": 0.02, "RPBE": 0.09}, {"member": "tetragonal MoSi₂(110)", "rev-vdW-DF2": 0.39, "r²SCAN+rVV10": 0.41, "optB88-vdW": 0.39, "RPBE": 0.65}, {"member": "tetragonal WSi₂(112)", "note": "CH2CHCHC* moves distant atoms of the slab by up to 0.41 Å, so its energy may include a change of the face itself.", "rev-vdW-DF2": -0.16, "r²SCAN+rVV10": -0.18, "optB88-vdW": -0.23, "RPBE": -0.23}, {"member": "γ-TiAl(110)", "rev-vdW-DF2": -0.17, "r²SCAN+rVV10": -0.18, "optB88-vdW": -0.16, "RPBE": 0.09}, {"member": "η₂-CuAl(001)", "rev-vdW-DF2": 0.03, "r²SCAN+rVV10": 0.14, "optB88-vdW": -0.08, "RPBE": 0.04}, {"member": "θ-CuAl₂(001)", "rev-vdW-DF2": 0.24, "r²SCAN+rVV10": 0.32, "optB88-vdW": 0.17, "RPBE": 0.29}, {"member": "θ-CuAl₂(101)", "note": "CH2CHCHC* moves an atom of the slab by 0.88 Å, so it doesn't simply lie on the face as that was cut.", "rev-vdW-DF2": 0.3, "r²SCAN+rVV10": 0.21, "optB88-vdW": 0.3, "RPBE": 0.55}], "agreement": {"margin": 0.05, "all methods but RPBE": {"on_each_member's_sign": {"agree": 34, "disagree": 3, "too_close_to_tell": 4}, "on_each_pair's_order": {"agree": 672, "disagree": 34, "too_close_to_tell": 114}}, "all methods": {"on_each_member's_sign": {"agree": 29, "disagree": 8, "too_close_to_tell": 4}, "on_each_pair's_order": {"agree": 635, "disagree": 57, "too_close_to_tell": 128}}, "r²SCAN+rVV10 against rev-vdW-DF2": {"on_each_member's_sign": {"agree": 35, "disagree": 0, "too_close_to_tell": 6}, "on_each_pair's_order": {"agree": 711, "disagree": 10, "too_close_to_tell": 99}, "mean_difference": -0.0407, "mean_absolute_difference_as_percent_of_the_mean_size": 28.5, "mean_absolute_difference_in_changes_between_members_as_percent_of_their_mean_size": 26.3}, "optB88-vdW against rev-vdW-DF2": {"on_each_member's_sign": {"agree": 34, "disagree": 0, "too_close_to_tell": 7}, "on_each_pair's_order": {"agree": 712, "disagree": 3, "too_close_to_tell": 105}, "mean_difference": 0.0327, "mean_absolute_difference_as_percent_of_the_mean_size": 21.3, "mean_absolute_difference_in_changes_between_members_as_percent_of_their_mean_size": 19.4}, "RPBE against rev-vdW-DF2": {"on_each_member's_sign": {"agree": 29, "disagree": 4, "too_close_to_tell": 8}, "on_each_pair's_order": {"agree": 681, "disagree": 24, "too_close_to_tell": 115}, "mean_difference": 0.166, "mean_absolute_difference_as_percent_of_the_mean_size": 59.3, "mean_absolute_difference_in_changes_between_members_as_percent_of_their_mean_size": 31.0}}}, {"quantity": "the barrier, as the rise from the reactants to the highest of them, the top and the products, in eV", "methods_and_checks": ["Plane-wave PAW DFT. rev-vdW-DF2 made the structures and vibrations, from starts that learned potentials proposed, and r²SCAN+rVV10, optB88-vdW and RPBE are single points on those structures. optB88-vdW is close kin to rev-vdW-DF2, so their agreement shows little, and RPBE has no dispersion, so it binds large fragments too weakly. A star marks what is adsorbed. Each fragment is alone in its cell on a clean face, where a film that grows is crowded and rough. Energies are electronic, with no zero-point energy unless they say so. Against 15 barriers of small molecules on Ru, Rh, Ir and NiAl, derived from measurements (three are those of functionals that match molecular beams, one of them RPBE), the mean absolute error was 0.41 eV (46% of the mean size) in rev-vdW-DF2, 0.50 (55%) in r²SCAN+rVV10, 0.35 (39%) in optB88-vdW and 0.16 (18%) in RPBE. On average rev-vdW-DF2 put the 7 from the gas 0.56 eV (77%) too low, the 5 splittings on the surface 0.29 eV (31%) too low and the 3 recombinations 0.28 eV (22%) too high. In rev-vdW-DF2, 29 differences between them of over 0.2 eV (0.87 on average) were 58% off, and 86% had the right sign. So rev-vdW-DF2 missed our pass mark (0.2 eV and 25%, with differences under 50% off and 85% right in sign). RPBE met it. Trends between faces are barely tested. No measured case had a halogen, a precursor or a large ligand, or was on Mo or a silicide."], "members": [{"member": "Al₃Sc(111)", "rev-vdW-DF2": 0.81, "r²SCAN+rVV10": 0.82, "optB88-vdW": 0.85, "RPBE": 1.03}, {"member": "Al₃Ti(110)", "rev-vdW-DF2": 1.16, "r²SCAN+rVV10": 1.2, "optB88-vdW": 1.2, "RPBE": 1.28}, {"member": "C49-TiSi₂(021)", "rev-vdW-DF2": 1.46, "r²SCAN+rVV10": 1.49, "optB88-vdW": 1.49, "RPBE": 1.35}, {"member": "C54-TiSi₂(111)", "note": "CH2CHCHC* moves an atom of the slab by 0.85 Å, so it doesn't simply lie on the face as that was cut. The top moves an atom of the slab by 0.79 Å, so it doesn't simply lie on the face as that was cut.", "rev-vdW-DF2": 1.24, "r²SCAN+rVV10": 1.33, "optB88-vdW": 1.19, "RPBE": 1.1}, {"member": "C54-TiSi₂(131)", "rev-vdW-DF2": 0.6, "r²SCAN+rVV10": 0.68, "optB88-vdW": 0.62, "RPBE": 0.65}, {"member": "Co(0001)", "note": "The top changes the cell's moment by -3.2 μB in rev-vdW-DF2, but by -1.1 in r²SCAN+rVV10, so their magnetic states may differ.", "rev-vdW-DF2": 0.37, "r²SCAN+rVV10": 0.44, "optB88-vdW": 0.48, "RPBE": 0.6}, {"member": "CoSi(100)", "rev-vdW-DF2": 1.01, "r²SCAN+rVV10": 1.0, "optB88-vdW": 1.09, "RPBE": 1.26}, {"member": "CoSi₂(111)", "rev-vdW-DF2": 1.2, "r²SCAN+rVV10": 1.27, "optB88-vdW": 1.24, "RPBE": 1.22}, {"member": "CsCl-type RuSi(110)", "rev-vdW-DF2": 1.01, "r²SCAN+rVV10": 1.11, "optB88-vdW": 1.01, "RPBE": 1.04}, {"member": "HfSi(210)", "rev-vdW-DF2": 0.86, "r²SCAN+rVV10": 0.93, "optB88-vdW": 0.92, "RPBE": 1.13}, {"member": "Ir(100)", "rev-vdW-DF2": 0.54, "r²SCAN+rVV10": 0.54, "optB88-vdW": 0.66, "RPBE": 0.75}, {"member": "Ir(111)", "rev-vdW-DF2": 0.66, "r²SCAN+rVV10": 0.61, "optB88-vdW": 0.77, "RPBE": 0.84}, {"member": "Ir(211)", "rev-vdW-DF2": 0.52, "r²SCAN+rVV10": 0.47, "optB88-vdW": 0.58, "RPBE": 0.7}, {"member": "IrAl(110)", "rev-vdW-DF2": 0.65, "r²SCAN+rVV10": 0.73, "optB88-vdW": 0.65, "RPBE": 0.51}, {"member": "Mo(110)", "rev-vdW-DF2": 0.49, "r²SCAN+rVV10": 0.51, "optB88-vdW": 0.54, "RPBE": 0.56}, {"member": "Mo₃Si(110)", "rev-vdW-DF2": 1.15, "r²SCAN+rVV10": 1.25, "optB88-vdW": 1.24, "RPBE": 1.38}, {"member": "NbSi₂(10-12)", "rev-vdW-DF2": 1.32, "r²SCAN+rVV10": 1.4, "optB88-vdW": 1.28, "RPBE": 1.31}, {"member": "Ni(111)", "rev-vdW-DF2": 0.42, "r²SCAN+rVV10": 0.35, "optB88-vdW": 0.53, "RPBE": 0.62}, {"member": "NiAl(110)", "rev-vdW-DF2": 0.9, "r²SCAN+rVV10": 1.0, "optB88-vdW": 0.9, "RPBE": 0.96}, {"member": "NiSi(010)", "rev-vdW-DF2": 1.07, "r²SCAN+rVV10": 1.14, "optB88-vdW": 1.08, "RPBE": 1.09}, {"member": "Ni₂Al₃(10-11)", "rev-vdW-DF2": 1.04, "r²SCAN+rVV10": 1.13, "optB88-vdW": 1.05, "RPBE": 1.31}, {"member": "Pt(111)", "rev-vdW-DF2": 0.76, "r²SCAN+rVV10": 0.83, "optB88-vdW": 0.74, "RPBE": 0.73}, {"member": "Rh(100)", "rev-vdW-DF2": 0.56, "r²SCAN+rVV10": 0.54, "optB88-vdW": 0.67, "RPBE": 0.84}, {"member": "Rh(111)", "rev-vdW-DF2": 0.42, "r²SCAN+rVV10": 0.39, "optB88-vdW": 0.47, "RPBE": 0.52}, {"member": "Rh(211)", "rev-vdW-DF2": 0.28, "r²SCAN+rVV10": 0.24, "optB88-vdW": 0.37, "RPBE": 0.51}, {"member": "RhAl(110)", "rev-vdW-DF2": 0.84, "r²SCAN+rVV10": 0.91, "optB88-vdW": 0.85, "RPBE": 0.89}, {"member": "Ru(0001)", "rev-vdW-DF2": 0.35, "r²SCAN+rVV10": 0.37, "optB88-vdW": 0.43, "RPBE": 0.48}, {"member": "Ru(10-11)", "rev-vdW-DF2": 0.29, "r²SCAN+rVV10": 0.28, "optB88-vdW": 0.4, "RPBE": 0.53}, {"member": "RuAl(100)", "rev-vdW-DF2": 1.27, "r²SCAN+rVV10": 1.4, "optB88-vdW": 1.26, "RPBE": 1.34}, {"member": "RuAl(110)", "rev-vdW-DF2": 0.54, "r²SCAN+rVV10": 0.47, "optB88-vdW": 0.65, "RPBE": 0.73}, {"member": "TiN(100)", "rev-vdW-DF2": 1.14, "r²SCAN+rVV10": 1.26, "optB88-vdW": 1.24, "RPBE": 1.31}, {"member": "TiSi(210)", "rev-vdW-DF2": 0.94, "r²SCAN+rVV10": 1.04, "optB88-vdW": 1.01, "RPBE": 1.22}, {"member": "W(110)", "rev-vdW-DF2": 0.48, "r²SCAN+rVV10": 0.48, "optB88-vdW": 0.56, "RPBE": 0.55}, {"member": "ZrSi₂(021)", "rev-vdW-DF2": 1.41, "r²SCAN+rVV10": 1.48, "optB88-vdW": 1.4, "RPBE": 1.37}, {"member": "hexagonal MoSi₂(10-11)", "rev-vdW-DF2": 1.31, "r²SCAN+rVV10": 1.49, "optB88-vdW": 1.27, "RPBE": 1.3}, {"member": "tetragonal MoSi₂(110)", "rev-vdW-DF2": 1.13, "r²SCAN+rVV10": 1.14, "optB88-vdW": 1.16, "RPBE": 1.26}, {"member": "tetragonal WSi₂(112)", "note": "CH2CHCHC* moves distant atoms of the slab by up to 0.41 Å, so its energy may include a change of the face itself.", "rev-vdW-DF2": 1.19, "r²SCAN+rVV10": 1.29, "optB88-vdW": 1.14, "RPBE": 1.25}, {"member": "γ-TiAl(110)", "rev-vdW-DF2": 1.2, "r²SCAN+rVV10": 1.26, "optB88-vdW": 1.25, "RPBE": 1.46}, {"member": "η₂-CuAl(001)", "rev-vdW-DF2": 1.04, "r²SCAN+rVV10": 1.17, "optB88-vdW": 1.0, "RPBE": 1.06}, {"member": "θ-CuAl₂(001)", "rev-vdW-DF2": 1.22, "r²SCAN+rVV10": 1.33, "optB88-vdW": 1.18, "RPBE": 1.17}, {"member": "θ-CuAl₂(101)", "note": "CH2CHCHC* moves an atom of the slab by 0.88 Å, so it doesn't simply lie on the face as that was cut.", "rev-vdW-DF2": 1.26, "r²SCAN+rVV10": 1.25, "optB88-vdW": 1.31, "RPBE": 1.34}], "agreement": {"margin": 0.05, "all methods but RPBE": {"on_each_member's_sign": {"agree": 41, "disagree": 0}, "on_each_pair's_order": {"agree": 688, "disagree": 12, "too_close_to_tell": 120}}, "all methods": {"on_each_member's_sign": {"agree": 41, "disagree": 0}, "on_each_pair's_order": {"agree": 610, "disagree": 58, "too_close_to_tell": 152}}, "r²SCAN+rVV10 against rev-vdW-DF2": {"on_each_member's_sign": {"agree": 41, "disagree": 0}, "on_each_pair's_order": {"agree": 728, "disagree": 1, "too_close_to_tell": 91}, "mean_difference": 0.0466, "mean_absolute_difference_as_percent_of_the_mean_size": 7.3, "mean_absolute_difference_in_changes_between_members_as_percent_of_their_mean_size": 17.2}, "optB88-vdW against rev-vdW-DF2": {"on_each_member's_sign": {"agree": 41, "disagree": 0}, "on_each_pair's_order": {"agree": 711, "disagree": 2, "too_close_to_tell": 107}, "mean_difference": 0.0395, "mean_absolute_difference_as_percent_of_the_mean_size": 6.1, "mean_absolute_difference_in_changes_between_members_as_percent_of_their_mean_size": 15.0}, "RPBE against rev-vdW-DF2": {"on_each_member's_sign": {"agree": 41, "disagree": 0}, "on_each_pair's_order": {"agree": 632, "disagree": 43, "too_close_to_tell": 145}, "mean_difference": 0.108, "mean_absolute_difference_as_percent_of_the_mean_size": 15.2, "mean_absolute_difference_in_changes_between_members_as_percent_of_their_mean_size": 34.3}}}]}